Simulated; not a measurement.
{"film": "Mo", "face": "Mo(110)", "precursor": "MoHCp(CO)3", "co_reactants": ["O2", "H2"], "abbreviations": {"CpH": "cyclopentadiene, C5H6", "Cp": "cyclopentadienyl, C5H5"}, "about": "A calculated cycle of thermal atomic layer deposition (ALD), in growth on one face of the film itself, so it says nothing of nucleation on another material. Its values are calculated, and use a measurement only where they say so. The precursor and the process may never have been tried, and volatility wasn't calculated. * marks an adsorbed species, (g) a gas and (s) a solid. Formulas show which atoms are joined, and no multiple bonds.", "caveat": "In rev-vdW-DF2's tests of this slab with Cl, CO and an adatom, a finer k-mesh than the energies' moved an energy of adsorption by up to 0.03 eV (1.5%), a wider cell (where the site was the same) by 0.02 eV (0.8%), and more held layers by 0.02 eV (0.9%), where the percentages are of those energies' mean size. ", "series": ["Thermal ALD on Mo(110) with O2 and then H2, in which the metal's precursor changes", "Thermal ALD on Mo(110) from MoHCp(CO)3, in which the co-reactant changes", "Thermal ALD from MoHCp(CO)3 and O2 and then H2, in which the film or its face changes"], "conditions": "MoHCp(CO)3 at 10 Pa for 2 s, then O2 at 100 Pa for 10 s, then H2 at 100 Pa for 10 s, each followed by 5 s in vacuum.", "method": {"slab": "The slab was cut from the crystal at rev-vdW-DF2's lattice (a = 3.149 Å), and is 6.7 Å thick, with its lowest 50% of atoms held.", "dft": "Plane-wave PAW DFT in our DFT code. Each adsorbed fragment and each step was calculated alone on a slab about 11 to 14 Å wide. Learned potentials proposed poses and paths, and rev-vdW-DF2 gave the structures and the adsorbates' harmonic vibrations. r²SCAN+rVV10, optB88-vdW and RPBE are single points on those. optB88-vdW is close kin to rev-vdW-DF2, so their agreement shows little. RPBE has no dispersion, and can leave a molecule unbound on those structures, which acts as a false barrier to its landing, so its kinetics means little for bulky precursors.", "network": "The steps were listed by rule: the loss of each ligand, the scissions of small fragments, chosen transfers of H and of ligands, and the ways to volatile products. A step outside that list may be faster. A metal complex or silane that any of our cycles doses is taken only in the pose in which it lands, even where a step makes it on the face. Some have a form that is lower by 0.2 to about 2 eV, so such a step can be far too slow. A larger ligand breaks down only by the one or two routes that a rough search with the learned potential PET-MAD found easiest, and takes H in one order. That choice matters: for one Ru precursor, adding other cycles' carbon fragments cut the growth 7 to 600 times, and the precursor's own deposition thousands of times.", "rates": "Harmonic transition-state theory, on the adsorbates' own modes less a saddle's lowest, with those under 50 cm⁻¹ raised to that, and ideal gases with their full entropy. There's no tunnelling, and equivalent paths count once. Diffusion and a molecule's landing in its adsorbed state are assumed to have no barrier. An atom joins or leaves a solid, with no barrier, as a bare adatom. On a flat face a lone one usually lies well above the solid, so the last ligand may leave more easily at a real step or island. A metal atom can also do so with one of the face's O, as at a kink, and in a further run with one halogen. Either can give etching, which may or may not be real. Where DFT's layers of a compound film's own elements, or of Al or Zn, gather into islands, atoms also pass straight between those and the solids, which can speed etching as well as growth, though a step's values are a lone adatom's. Other atoms first have to leave theirs.", "simulation": "Our own mean-field rate equations, with 15 sites a nm² and nothing fitted to measurements, ran from the clean face for up to 100 cycles. Residues can go on building up for thousands, so even a growth that isn't marked as still changing may later fall, or stop. By-products never return, one with a metal, Si or B but no C or H leaves no faster than its vapour pressure in that functional allows (where it isn't also a reactant, and the calculated solids and 100 Pa of O2 can make it up; RPBE's is often many powers of ten above the others', and can give false etching), and the face keeps its structure. In a cycle, residues stay on top and block the face, and a solid that their chemical potentials favour is only noted. The precursor was also run by itself, on the steps that all its cycles on this face share, and once more with its metal's carbides, nitrides, oxides and phosphides free to grow and one atomic layer of the film within reach. Any carbon of its own can also become graphite, with no barrier, in a third such run, and in no other. In those three its own O, and its N except on a nitride, are crowded as its other fragments are. No other solid has a surface of its own, so the model can miss the growth of an oxide that ends a real window. The cycles ended sooner only where they repeated exactly, or were very slow to integrate. Any others are marked as still changing if their deposit varied by over 5% plus 0.005 atoms a nm² in the last 30, unless they swing. A swing's mean can depend on the time steps. Bare foreign adatoms that are under 1e-20 a site name no solid, unless the face also holds islands of them, or bare carbon chains.", "crowding": "A fragment's binding weakens as in DFT's layers of it, or of one with the same two or more atoms other than H, and steeply beyond the densest, which a small cell can make too sharp for a large ligand. Any other, and NH3, is raised by the layer's spreading pressure times its van der Waals footprint, and if it's volatile by at most its binding. Any attraction in DFT's layers is left out, unless single atoms gather into islands. A gas with a calculated vapour pressure counts as volatile above 1e-4 Pa, a sharp switch that can itself start or stop the growth. Only this cycle's own layers lend their curves, so another cycle on this face may crowd the same fragment differently. A molecule that may lie on top of the layer takes almost no room, so one that evaporates slowly can pile up past a layer. A metal complex's saddle is raised as its reactants are, and any other by the mean of its two sides. There are no hydrogen bonds between unlike species, so NH3 and H2O are hindered too much. In 5678 of our rev-vdW-DF2 calculations of a fragment or a saddle in a layer of another, made after this rule was chosen, the mean rise was 0.52 eV, and 0.80 eV by this rule, whose mean error was 0.50 eV (77% of the rises' mean size). 40% of those layers were of O, CO, Cl or F, and 75% on pure metals. A full layer can jam, since a step's products need their whole size in it, which can give a false lack of growth. Growth can be very sensitive to those sizes: making one residue 7% smaller cut one cycle's a hundredfold, and giving fragments that differ only in H their own sizes, in place of one, moved some onsets by over 200 K, in several functionals alike. The model also assumes that H crowds only H, that bare metal atoms crowd only each other, that a co-reactant's own O, N, halogen, Si, B, Al or Zn species crowd only each other (but for O beside a halide or oxide precursor), and that all the rest crowd each other. In DFT's layers those groups do crowd each other. The assumption stands in for a real layer's defects and for reactions on top of it, so the groups' amounts can add up to more than a real face holds. One further run has a single group. Where a layer was calculated in two cells, and its lone fragment binds more strongly in the wider one than in the narrower, that gain is left out, as is any smaller repulsion."}, "checks_against_measurements": ["This model missed our pass mark against published processes (70% of each outcome right, and temperatures within 50 K, better than guessing their median and 75% in order). So did an earlier version, whose cases guided its changes. It ran at its own doses, on flat faces, and is fitted to no case, but wasn't built blind to any. Growth counted, self-limited or not, at any temperature that the paper tried, unless one foreign solid stayed favoured. The figures are rev-vdW-DF2's. Its new cases are too few for a pass. Of 6 processes that grew the metal, it grew it in 3, but all of those are just old cases with one more dose. In 6 that grew an oxide or a nitride, it grew no metal, but nothing else either. For 7 precursors, its temperatures of decomposition were a mean 219 K from the published ones (42% of the absolute temperature; +162 K with its sign), or 120 K (23%; +40 K) if their carbon can become graphite, against 85 K for guessing their median. Many of the published ones are only upper bounds, and one is disputed. On the old cases, which are no test of the changes, it grew the metal in 19 of the 24 that did (RPBE in 4, and rev-vdW-DF2 in 2 if every adsorbate crowds every other), and wrongly in 3 of the 11 that didn't. It was off by 78 K (16%; +58 K) in 18 lowest reported temperatures of growth, against 47 K for guessing, and by 267 K (50%; +255 K) in 8 of decomposition, or 126 K (24%; +37 K) with graphite, against 86 K. Temperatures outside 50 to 650 °C count as those ends, and without graphite 9 of the 15 precursors didn't decompose below 650 °C. Most of the processes that grew the metal burn the ligands of Ru, Rh or Ir, and none confirms the model's growth from a chloride, or of a silicide or an aluminide.", "Against the tabulated enthalpies of 26 whole reactions of 12 precursors (halides, carbonyls and RuO₄), for each molecule of precursor, the mean absolute error was 1.57 eV (47% of the mean size) in rev-vdW-DF2, 1.59 (47%) in r²SCAN+rVV10, 1.94 (57%) in optB88-vdW and 1.76 (52%) in RPBE. Every one was too far uphill in every method, so the methods' spread doesn't show this error. VASP repeated three of them in all but RPBE, and was a further 0.05 to 0.36 eV uphill (2% to 13% of the error). In rev-vdW-DF2, 93 differences between them of over 0.3 eV (5.1 on average) were 15% off, and 95% had the right sign. So rev-vdW-DF2 missed our pass mark (0.5 eV and 15%). For 3 that burn two precursors' ligands, the mean absolute error was 5.53 eV (8.9% of the mean size) in rev-vdW-DF2, 4.46 (7.1%) in r²SCAN+rVV10, 5.67 (9.1%) in optB88-vdW and 4.88 (7.8%) in RPBE. So rev-vdW-DF2 missed our pass mark (the same).", "Against 15 barriers of small molecules on Ru, Rh, Ir and NiAl, derived from measurements (three are those of functionals that match molecular beams, one of them RPBE), the mean absolute error was 0.41 eV (46% of the mean size) in rev-vdW-DF2, 0.50 (55%) in r²SCAN+rVV10, 0.35 (39%) in optB88-vdW and 0.16 (18%) in RPBE. On average rev-vdW-DF2 put the 7 from the gas 0.56 eV (77%) too low, the 5 splittings on the surface 0.29 eV (31%) too low and the 3 recombinations 0.28 eV (22%) too high. In rev-vdW-DF2, 29 differences between them of over 0.2 eV (0.87 on average) were 58% off, and 86% had the right sign. So rev-vdW-DF2 missed our pass mark (0.2 eV and 25%, with differences under 50% off and 85% right in sign). RPBE met it. Trends between faces are barely tested. No measured case had a halogen, a precursor or a large ligand, or was on Mo or a silicide.", "Against 9 binding energies of H, O and small molecules on Ru, Rh and Ir, derived from measurements, the mean absolute error was 0.33 eV (29% of the mean size) in rev-vdW-DF2, 0.49 (43%) in r²SCAN+rVV10, 0.33 (29%) in optB88-vdW and 0.29 (25%) in RPBE. In rev-vdW-DF2, all of them were too strong. RPBE's error is mostly that of NH₃ and two alkanes, which it binds too weakly or not at all. In rev-vdW-DF2, 7 differences between them of over 0.2 eV (0.61 on average) were 25% off, and 100% had the right sign. So rev-vdW-DF2 missed our pass mark (0.2 eV and 25%, with differences under 50% off and 85% right in sign). Trends between faces are barely tested. No measured case had a halogen, a precursor or a large ligand, or was on Mo or a compound."], "this_network": {"fragments": 91, "steps": {"with a saddle": 155, "with no saddle on their lowest proposed path": 1, "with an estimated top": 9, "dropped, since a fragment of theirs falls apart by itself": 1}, "layers": 12}, "how_steps_are_given": "Each functional's list is the reaction energy and the barrier (electronic, in eV), and log10 of the rate constant per second at 200, 300 and 400 °C. All are for the bare face, and count from reactants that lie apart, so crowding changes them. A rate is the constant times each reactant's coverage, and a landing's is for one site at its dose's pressure. The bonds and the prefactor are rev-vdW-DF2's, and the prefactor goes with the electronic barrier at 300 °C. The lists of fastest steps rank only scissions, chosen transfers and desorption, and not additions or most other reverse steps, which may be faster.", "cycle": {"simulation": "rev-vdW-DF2's at 375 °C", "outcome": "self-limited growth", "its last cycle's balance for each Mo atom, to two figures, without traces but with side reactions, which an endless supply of gas can make huge": "MoHCp(CO)3(g) + 3.7 O2(g) → Mo(s) + 0.27 CpH(g) + 3.5 CO2(g) + 3.1 CO(g) + 1.9 H2(g) + 0.29 H2O(g)", "route": "One closed route along that cycle's net flows, for one unit of Mo. Others run beside it, so its net reaction needn't be the balance. On balance this route takes up no H2.", "net": {"reaction": "MoHCp(CO)3(g) + 5 O2(g) → Mo(s) + 5 CO2(g) + 3 CO(g) + 3 H2(g)", "electronic energy, and free energy at 200, 300 and 400 °C with each gas at 1 bar, in eV": {"rev-vdW-DF2": [-17.46, -20.91, -21.54, -22.17], "r²SCAN+rVV10": [-16.91, -20.36, -20.99, -21.62], "optB88-vdW": [-17.65, -21.1, -21.73, -22.36], "RPBE": [-17.54, -21.0, -21.62, -22.25]}, "agreement": "The functionals agree on the sign at 300 °C, where they differ by up to 0.74 eV, or 3% of its mean size.", "by_other_methods": {"about": "Enthalpy at 298 K, partly from measurement. The gases and the solid's free atoms are in each method, in Gaussians, with rev-vdW-DF2's vibrations. The atoms condense by their elements' measured enthalpies of sublimation (CRC Handbook, 2000), and a compound forms from its elements in rev-vdW-DF2. It has no spin–orbit coupling, whose lowering of a heavy atom would put deposition further downhill. No rate or simulation uses it. Against the tabulated enthalpies of 12 reductions of gaseous halides and oxides by H₂, the mean absolute error was 0.46 eV (20% of the mean size) in ωB97M-V, 0.55 (23%) in ωB97M(2) and 0.35 (15%) in CCSD(T). So ωB97M-V missed our pass mark (0.5 eV and 15%). On the 26 reactions by which the slabs' methods were checked, the mean absolute error was 0.72 eV (21% of the mean size) in ωB97M-V, 0.85 (25%) in ωB97M(2) and 0.32 (9.4%) in CCSD(T). On the 3 that burn ligands, the mean absolute error was 1.68 eV (2.7% of the mean size) in ωB97M-V, 1.68 (2.7%) in ωB97M(2) and 0.32 (2.1%) in CCSD(T) (on the 1 that gave a value). No scored case had Rh or Ir.", "enthalpy_at_25_°C_eV": {"CCSD(T)": -20.28, "ωB97M-V": -20.19, "ωB97M(2)": -19.68}}}, "doses": [{"dose": "MoHCp(CO)3", "sum": "MoHCp(CO)3(g) → Mo(s) + 3 CO(g) + 3 H2(g) + 5/2 C2*", "steps": [{"step": "MoHCp(CO)3(g) → MoHCp(CO)3*", "rev-vdW-DF2": [-5.47, 0.0, 3.7, 3.7, 3.6], "r²SCAN+rVV10": [-5.98, 0.0, 3.7, 3.7, 3.6], "optB88-vdW": [-5.23, 0.0, 3.7, 3.7, 3.6], "RPBE": [-2.89, 0.0, 3.7, 3.7, 3.6]}, {"step": "MoHCp(CO)3* → MoCp(CO)3* + H*, with no saddle by assumption", "note": "Many starts of MoHCp(CO)3* fell apart as they relaxed on the learned potential PET-MAD, so the simulation lets it split and rejoin with no saddle, beside any path that has one. DFT didn't test that.", "reaction_energy_eV": {"rev-vdW-DF2": -1.09, "r²SCAN+rVV10": -1.2, "optB88-vdW": -1.07, "RPBE": -1.14}}, {"step": "MoCp(CO)3* → MoCp(CO)2* + CO*", "rev-vdW-DF2": [0.14, 0.48, 8.3, 9.2, 9.8], "r²SCAN+rVV10": [0.05, 0.49, 8.3, 9.2, 9.8], "optB88-vdW": [0.1, 0.46, 8.5, 9.4, 10.0], "RPBE": [0.01, 0.44, 8.8, 9.6, 10.2], "bonds_at_the_saddle": "Mo–C 2.69 Å", "log10_prefactor": 13.4}, {"step": "CO* → CO(g)", "times": "3", "rev-vdW-DF2": [1.97, 1.97, -4.7, -1.1, 1.4], "r²SCAN+rVV10": [2.17, 2.17, -6.7, -2.8, -0.1], "optB88-vdW": [1.91, 1.91, -4.0, -0.5, 1.8], "RPBE": [1.45, 1.45, 0.9, 3.5, 5.3], "log10_prefactor": 16.2}, {"step": "MoCp(CO)2* + H* → MoHCp(CO)2*", "rev-vdW-DF2": [0.35, 0.41, 8.5, 9.3, 9.9], "r²SCAN+rVV10": [0.42, 0.51, 7.5, 8.4, 9.1], "optB88-vdW": [0.37, 0.43, 8.3, 9.2, 9.7], "RPBE": [0.36, 0.36, 8.5, 9.3, 9.9], "bonds_at_the_saddle": "Mo–H 2.29 Å", "log10_prefactor": 12.9}, {"step": "MoHCp(CO)2* → MoHCp(CO)* + CO*", "rev-vdW-DF2": [0.32, 0.45, 8.3, 9.2, 9.7], "r²SCAN+rVV10": [0.26, 0.45, 8.3, 9.2, 9.8], "optB88-vdW": [0.24, 0.41, 8.7, 9.5, 10.0], "RPBE": [0.06, 0.41, 8.8, 9.5, 10.1], "bonds_at_the_saddle": "Mo–C 2.60 Å", "log10_prefactor": 13.1}, {"step": "MoHCp(CO)* → MoH(Cp)* + CO*", "note": "Its top isn't a converged saddle, but is held where a learned potential's was. In DFT further bonds parted beyond its top.", "rev-vdW-DF2": [0.61, 0.95, 3.4, 5.2, 6.4], "r²SCAN+rVV10": [0.66, 0.96, 3.2, 5.0, 6.3], "optB88-vdW": [0.7, 0.91, 3.9, 5.6, 6.7], "RPBE": [1.02, 1.02, 3.6, 5.4, 6.6], "log10_prefactor": 13.5}, {"step": "MoH(Cp)* → Mo(Cp)* + H*", "rev-vdW-DF2": [0.06, 0.33, 9.8, 10.4, 10.8], "r²SCAN+rVV10": [0.04, 0.34, 9.7, 10.3, 10.7], "optB88-vdW": [0.07, 0.36, 9.4, 10.1, 10.5], "RPBE": [0.06, 0.35, 9.6, 10.2, 10.6], "bonds_at_the_saddle": "Mo–H 2.90 Å", "log10_prefactor": 13.3}, {"step": "Mo(Cp)* → Mo* + (Cp)*", "rev-vdW-DF2": [-0.03, 0.15, 11.0, 11.3, 11.5], "r²SCAN+rVV10": [-0.05, 0.18, 10.7, 11.1, 11.3], "optB88-vdW": [-0.07, 0.11, 11.4, 11.7, 11.9], "RPBE": [-0.12, 0.11, 11.4, 11.6, 11.8], "bonds_at_the_saddle": "Mo–C 3.27 Å", "log10_prefactor": 12.6}, {"step": "(Cp)* → CHCHCHCHCH*", "rev-vdW-DF2": [-0.53, 0.63, 6.7, 7.8, 8.6], "r²SCAN+rVV10": [-0.61, 0.65, 6.6, 7.7, 8.5], "optB88-vdW": [-0.52, 0.66, 6.4, 7.6, 8.4], "RPBE": [-0.46, 0.69, 6.2, 7.4, 8.2], "bonds_at_the_saddle": "C–C 2.00 Å", "log10_prefactor": 13.4}, {"step": "CHCHCHCHCH* → CHCHCCHCH* + H*", "rev-vdW-DF2": [-0.44, 0.43, 10.5, 11.0, 11.4], "r²SCAN+rVV10": [-0.53, 0.4, 10.7, 11.2, 11.6], "optB88-vdW": [-0.42, 0.48, 9.9, 10.5, 11.0], "RPBE": [-0.38, 0.49, 9.8, 10.5, 10.9], "bonds_at_the_saddle": "C–H 1.54 Å", "log10_prefactor": 14.8}, {"step": "CHCHCCHCH* → CHCHC* + C2H2*", "rev-vdW-DF2": [-0.74, 0.59, 7.0, 8.1, 8.9], "r²SCAN+rVV10": [-0.89, 0.61, 6.8, 7.9, 8.7], "optB88-vdW": [-0.68, 0.65, 6.4, 7.6, 8.4], "RPBE": [-0.75, 0.61, 6.9, 8.0, 8.8], "bonds_at_the_saddle": "C–C 1.98 Å", "log10_prefactor": 13.3}, {"step": "CHCHC* → CHC* + CH*", "rev-vdW-DF2": [-0.91, 0.38, 9.2, 9.9, 10.3], "r²SCAN+rVV10": [-1.03, 0.37, 9.4, 10.0, 10.4], "optB88-vdW": [-0.91, 0.4, 9.0, 9.7, 10.2], "RPBE": [-0.94, 0.39, 9.2, 9.8, 10.3], "bonds_at_the_saddle": "C–C 1.86 Å", "log10_prefactor": 13.2}, {"step": "C2H2* → CHC* + H*", "rev-vdW-DF2": [-0.03, 1.07, 3.5, 5.3, 6.5], "r²SCAN+rVV10": [-0.08, 1.12, 3.0, 4.8, 6.1], "optB88-vdW": [-0.01, 1.1, 3.2, 5.0, 6.3], "RPBE": [0.01, 1.12, 3.0, 4.9, 6.2], "bonds_at_the_saddle": "C–H 1.69 Å", "log10_prefactor": 14.7}, {"step": "CHC* → C2* + H*", "times": "2", "rev-vdW-DF2": [-0.15, 1.0, 3.8, 5.5, 6.6], "r²SCAN+rVV10": [-0.21, 1.02, 3.6, 5.3, 6.5], "optB88-vdW": [-0.14, 1.05, 3.3, 5.1, 6.3], "RPBE": [-0.1, 1.05, 3.3, 5.0, 6.3], "bonds_at_the_saddle": "C–H 1.39 Å", "log10_prefactor": 14.3}, {"step": "CH* → C* + H*", "rev-vdW-DF2": [-0.01, 1.11, 2.3, 4.2, 5.5], "r²SCAN+rVV10": [-0.03, 1.18, 1.5, 3.5, 4.9], "optB88-vdW": [0.04, 1.17, 1.6, 3.6, 5.0], "RPBE": [0.16, 1.24, 0.9, 3.0, 4.5], "bonds_at_the_saddle": "C–H 1.53 Å", "log10_prefactor": 13.9}, {"step": "2 C* → C2*", "times": "1/2", "rev-vdW-DF2": [-0.13, 1.65, -4.3, -1.3, 0.9], "r²SCAN+rVV10": [-0.1, 1.72, -5.0, -1.9, 0.4], "optB88-vdW": [-0.21, 1.57, -3.5, -0.6, 1.4], "RPBE": [-0.35, 1.39, -1.5, 1.1, 2.8], "bonds_at_the_saddle": "C–C 2.06 Å", "log10_prefactor": 13.2}, {"step": "2 H* → H2*, with no saddle by assumption", "times": "3", "note": "Many starts of H2* fell apart as they relaxed on the learned potential PET-MAD, so the simulation lets it split and rejoin with no saddle, beside any path that has one. DFT didn't test that.", "reaction_energy_eV": {"rev-vdW-DF2": 1.01, "r²SCAN+rVV10": 1.13, "optB88-vdW": 0.99, "RPBE": 0.95}}, {"step": "H2* → H2(g)", "times": "3", "rev-vdW-DF2": [0.4, 0.4, 10.5, 11.1, 11.6], "r²SCAN+rVV10": [0.49, 0.49, 9.5, 10.3, 10.9], "optB88-vdW": [0.35, 0.35, 11.0, 11.6, 11.9], "RPBE": [0.21, 0.21, 12.6, 12.8, 13.0], "log10_prefactor": 14.7}, {"step": "Mo* → Mo(s)", "reaction_energy_eV": {"rev-vdW-DF2": -1.12, "r²SCAN+rVV10": -1.18, "optB88-vdW": -1.03, "RPBE": -0.99}}]}, {"dose": "O2", "sum": "5 O2(g) + 5/2 C2* → 5 CO2(g)", "steps": [{"step": "O2(g) → O2*", "times": "5", "rev-vdW-DF2": [-1.65, 0.0, 5.2, 5.1, 5.1], "r²SCAN+rVV10": [-1.42, 0.0, 5.2, 5.1, 5.1], "optB88-vdW": [-1.7, 0.0, 5.2, 5.1, 5.1], "RPBE": [-1.24, 0.0, 5.2, 5.1, 5.1]}, {"step": "O2* → 2 O*, with no saddle by assumption", "times": "5", "note": "Many starts of O2* fell apart as they relaxed on the learned potential PET-MAD, so the simulation lets it split and rejoin with no saddle, beside any path that has one. DFT didn't test that.", "reaction_energy_eV": {"rev-vdW-DF2": -6.85, "r²SCAN+rVV10": -7.38, "optB88-vdW": -6.89, "RPBE": -6.29}}, {"step": "C2* + O* → CCO*", "times": "5/2", "rev-vdW-DF2": [2.17, 2.7, -15.2, -10.2, -6.7], "r²SCAN+rVV10": [2.36, 2.87, -17.0, -11.7, -8.0], "optB88-vdW": [2.22, 2.74, -15.7, -10.6, -7.0], "RPBE": [1.98, 2.7, -15.2, -10.2, -6.7], "bonds_at_the_saddle": "C–O 1.58 Å", "log10_prefactor": 13.5}, {"step": "CCO* → CO* + C*", "times": "5/2", "rev-vdW-DF2": [-0.3, 0.84, 4.9, 6.4, 7.5], "r²SCAN+rVV10": [-0.37, 0.89, 4.4, 6.1, 7.2], "optB88-vdW": [-0.3, 0.79, 5.4, 6.9, 7.9], "RPBE": [-0.23, 0.64, 7.0, 8.2, 9.1], "bonds_at_the_saddle": "C–C 1.78 Å", "log10_prefactor": 13.9}, {"step": "C* + O* → CO*", "times": "5/2", "rev-vdW-DF2": [1.73, 2.56, -13.8, -9.0, -5.7], "r²SCAN+rVV10": [1.88, 2.79, -16.1, -11.0, -7.4], "optB88-vdW": [1.71, 2.54, -13.5, -8.8, -5.5], "RPBE": [1.4, 2.42, -12.3, -7.8, -4.7], "bonds_at_the_saddle": "C–O 1.88 Å", "log10_prefactor": 13.5}, {"step": "CO* + O* → CO2*", "times": "5", "rev-vdW-DF2": [1.47, 1.74, -5.9, -2.7, -0.4], "r²SCAN+rVV10": [1.56, 1.86, -7.2, -3.8, -1.3], "optB88-vdW": [1.51, 1.76, -6.1, -2.8, -0.5], "RPBE": [1.58, 1.77, -6.2, -2.9, -0.6], "bonds_at_the_saddle": "C–O 1.66 Å", "log10_prefactor": 12.6}, {"step": "CO2* → CO2(g)", "times": "5", "rev-vdW-DF2": [1.55, 1.55, 0.1, 3.0, 5.0], "r²SCAN+rVV10": [1.77, 1.77, -2.2, 1.0, 3.3], "optB88-vdW": [1.54, 1.54, 0.2, 3.1, 5.1], "RPBE": [0.58, 0.58, 10.5, 11.6, 12.3], "log10_prefactor": 16.7}]}]}, "competing_reactions": {"fastest_steps_of_each_reactant_and_ligand": {"MoHCp(CO)3*": [{"step": "MoHCp(CO)3* → MoCp(CO)3* + H*", "rev-vdW-DF2": [-1.09, 0.01, 13.0, 13.1, 13.1], "r²SCAN+rVV10": [-1.2, 0.01, 13.0, 13.1, 13.1], "optB88-vdW": [-1.07, 0.01, 13.0, 13.1, 13.1], "RPBE": [-1.14, 0.01, 13.0, 13.1, 13.1], "bonds_at_the_saddle": "Mo–H 2.08 Å", "log10_prefactor": 13.1}, {"step": "MoHCp(CO)3* → MoHCp(CO)2* + CO*", "rev-vdW-DF2": [-0.61, 0.03, 12.3, 12.3, 12.4], "r²SCAN+rVV10": [-0.73, 0.01, 12.5, 12.5, 12.5], "optB88-vdW": [-0.61, 0.02, 12.4, 12.5, 12.5], "RPBE": [-0.77, 0.01, 12.5, 12.5, 12.5], "bonds_at_the_saddle": "Mo–C 2.45 Å", "log10_prefactor": 12.6}, {"step": "MoHCp(CO)3* → MoH(cyclo[CCHCHCHCH])(CO)3* + H*", "rev-vdW-DF2": [-0.04, 1.72, -2.4, 0.5, 2.5], "r²SCAN+rVV10": [-0.1, 1.82, -3.5, -0.4, 1.8], "optB88-vdW": [0.06, 1.82, -3.4, -0.3, 1.8], "RPBE": [0.2, 2.03, -5.7, -2.2, 0.2], "bonds_at_the_saddle": "C–H 1.54 Å", "log10_prefactor": 15.6}, {"step": "MoHCp(CO)3* → MoHCp(CO)3(g)", "rev-vdW-DF2": [5.47, 5.47, -38.0, -27.7, -20.6], "r²SCAN+rVV10": [5.98, 5.98, -43.4, -32.2, -24.4], "optB88-vdW": [5.23, 5.23, -35.4, -25.6, -18.8], "RPBE": [2.89, 2.89, -10.5, -5.0, -1.2], "log10_prefactor": 20.4}], "O2*": [{"step": "O2* → 2 O*", "rev-vdW-DF2": [-6.85, 0.08, 11.6, 11.7, 11.8], "r²SCAN+rVV10": [-7.38, 0.05, 11.9, 12.0, 12.1], "optB88-vdW": [-6.89, 0.08, 11.6, 11.8, 11.9], "RPBE": [-6.29, 0.14, 11.0, 11.2, 11.4], "bonds_at_the_saddle": "O–O 1.30 Å", "log10_prefactor": 12.4}, {"step": "O2* → O2(g)", "rev-vdW-DF2": [1.65, 1.65, -1.2, 1.7, 3.7], "r²SCAN+rVV10": [1.42, 1.42, 1.2, 3.7, 5.4], "optB88-vdW": [1.7, 1.7, -1.8, 1.2, 3.3], "RPBE": [1.24, 1.24, 3.1, 5.3, 6.8], "log10_prefactor": 16.2}], "H2*": [{"step": "H2* → 2 H*", "rev-vdW-DF2": [-1.01, 0.07, 12.9, 12.9, 13.0], "r²SCAN+rVV10": [-1.13, 0.05, 13.0, 13.1, 13.1], "optB88-vdW": [-0.99, 0.09, 12.7, 12.8, 12.8], "RPBE": [-0.95, 0.07, 12.9, 12.9, 12.9], "bonds_at_the_saddle": "H–H 1.02 Å", "log10_prefactor": 13.5}, {"step": "H2* → H2(g)", "values": "as above"}], "(Cp)*": [{"step": "(Cp)* → CHCHCHCHCH*", "values": "as above"}, {"step": "(Cp)* → cyclo[CCHCHCHCH]* + H*", "rev-vdW-DF2": [-0.31, 0.75, 6.2, 7.3, 8.2], "r²SCAN+rVV10": [-0.41, 0.75, 6.2, 7.4, 8.2], "optB88-vdW": [-0.29, 0.8, 5.7, 6.9, 7.8], "RPBE": [-0.27, 0.78, 5.9, 7.1, 8.0], "bonds_at_the_saddle": "C–H 1.51 Å", "log10_prefactor": 14.0}, {"step": "(Cp)* + O* → cyclo[CCHCHCHCH]* + OH*", "rev-vdW-DF2": [0.81, 1.51, -2.2, 0.4, 2.3], "r²SCAN+rVV10": [0.76, 1.51, -2.2, 0.4, 2.3], "optB88-vdW": [0.82, 1.55, -2.6, 0.1, 2.0], "RPBE": [0.83, 1.5, -2.1, 0.5, 2.4], "bonds_at_the_saddle": "C–H 1.58 Å, H–O 1.16 Å", "log10_prefactor": 13.7}], "CO*": [{"step": "CO* → C* + O*", "rev-vdW-DF2": [-1.73, 0.83, 3.9, 5.4, 6.4], "r²SCAN+rVV10": [-1.88, 0.9, 3.1, 4.7, 5.8], "optB88-vdW": [-1.71, 0.82, 4.0, 5.4, 6.4], "RPBE": [-1.4, 1.03, 1.8, 3.6, 4.9], "bonds_at_the_saddle": "C–O 1.88 Å", "log10_prefactor": 12.7}, {"step": "CO* → CO(g)", "values": "as above"}]}, "the_precursor_alone": {"about": "One dose and purge of the precursor on the clean face at 400 °C, in rev-vdW-DF2's simulation.", "gases_given_off_less_taken_up_per_nm2": {"CO(g)": 8.3, "H2(g)": 7.2, "MoHCp(CO)3(g)": -3.1, "CpH(g)": 0.72, "C2H2(g)": 0.03}, "left_on_each_nm2": {"C2*": 6.2, "O*": 1.1, "C*": 0.82}, "one_of_its_routes": "MoHCp(CO)3(g) → Mo(s) + CpH(g) + 3 CO(g)", "steps": [{"step": "MoHCp(CO)3(g) → MoHCp(CO)3*", "values": "as above"}, {"step": "MoHCp(CO)3* → MoCp(CO)3* + H*, with no saddle by assumption", "values": "as above"}, {"step": "MoCp(CO)3* → MoCp(CO)2* + CO*", "values": "as above"}, {"step": "MoCp(CO)2* + H* → MoHCp(CO)2*", "values": "as above"}, {"step": "MoHCp(CO)2* → MoHCp(CO)* + CO*", "values": "as above"}, {"step": "MoHCp(CO)* → MoH(Cp)* + CO*", "values": "as above"}, {"step": "MoH(Cp)* → Mo(Cp)* + H*", "values": "as above"}, {"step": "Mo(Cp)* → Mo* + (Cp)*", "values": "as above"}, {"step": "(Cp)* + H* → CpH*", "rev-vdW-DF2": [0.68, 0.93, 3.5, 5.2, 6.4], "r²SCAN+rVV10": [0.73, 0.98, 2.9, 4.7, 6.0], "optB88-vdW": [0.66, 0.98, 3.0, 4.7, 6.0], "RPBE": [0.63, 0.95, 3.3, 5.0, 6.2], "bonds_at_the_saddle": "C–H 1.48 Å", "log10_prefactor": 13.3}, {"step": "CpH* → CpH(g)", "rev-vdW-DF2": [2.52, 2.52, -8.9, -4.2, -0.9], "r²SCAN+rVV10": [2.81, 2.81, -12.0, -6.7, -3.1], "optB88-vdW": [2.36, 2.36, -7.2, -2.8, 0.3], "RPBE": [1.12, 1.12, 6.1, 8.1, 9.6], "log10_prefactor": 18.0}, {"step": "CO* → CO(g)", "times": "3", "values": "as above"}, {"step": "Mo* → Mo(s)", "values": "as above"}]}, "by_thermodynamics": {"about": "Each reactant's most favourable overall reaction by itself or with the film, whatever its rate, among the calculated solids and this network's gases, by rev-vdW-DF2's free energy at 300 °C.", "MoHCp(CO)3": {"reaction": "33/2 Mo(s) + MoHCp(CO)3(g) → 8 Mo2C(s) + 3/2 MoO2(s) + 3 H2(g)", "electronic energy, and free energy at 200, 300 and 400 °C with each gas at 1 bar, in eV": {"rev-vdW-DF2": [-9.75, -10.88, -10.96, -11.05], "r²SCAN+rVV10": [-9.44, -10.58, -10.65, -10.75], "optB88-vdW": [-9.63, -10.77, -10.84, -10.93], "RPBE": [-5.79, -6.93, -7.0, -7.09]}, "agreement": "The functionals agree on the sign at 300 °C, where they differ by up to 3.96 eV, or 40% of its mean size."}, "O2": {"reaction": "Mo(s) + O2(g) → MoO2(s)", "electronic energy, and free energy at 200, 300 and 400 °C with each gas at 1 bar, in eV": {"rev-vdW-DF2": [-6.27, -5.32, -5.13, -4.94], "r²SCAN+rVV10": [-6.48, -5.53, -5.34, -5.15], "optB88-vdW": [-6.56, -5.61, -5.42, -5.23], "RPBE": [-5.19, -4.23, -4.04, -3.86]}, "agreement": "The functionals agree on the sign at 300 °C, where they differ by up to 1.38 eV, or 28% of its mean size."}, "H2": "none"}, "decomposition_in_the_gas": {"method": "Single points in Gaussian bases in our DFT code, on PBE0-D3(BJ) structures, for the single steps that a search with the learned potential OrbMol-v2 found likeliest. Saddles have transition-state theory's rates, and bonds that break without one a ceiling, from rejoining at every collision. The rates are for 10 Pa of the vapour in 100 Pa of N2, and are forward ones alone, so less is lost where the products rejoin. Surfaces, chains and routes of several steps aren't counted, and can be far faster. Against 5 measured rates of silanes' and aluminium alkyls' eliminations at high pressure, the rates were off by a mean factor of 18.1 in ωB97M-V, 19.8 in PBE0-D3(BJ) and 86.0 in r²SCAN-D4. As free-energy barriers, in ωB97M-V, 8 differences between them of over 0.2 eV (0.68 on average) were 29% off, and 100% had the right sign. So ωB97M-V missed our pass mark (tenfold, with differences under 50% off and 85% right in sign). No transition metal's rate was checked, nor the slowing at low pressure. These rates aren't in the simulation.", "MoHCp(CO)3": {"fastest_at_400_°C": "MoHCp(CO)3 → MoHCp(CO)2 + CO", "log10 of a ceiling on the calculated channels' forward rate per second at 200, 300 and 400 °C": {"ωB97M-V": [-4.3, -0.5, 2.2], "PBE0-D3(BJ)": [-7.6, -3.2, -0.1], "r²SCAN-D4": [-8.1, -3.6, -0.4], "ωB97M(2)": [-6.0, -1.8, 1.1], "CCSD(T)": [-5.2, -1.2, 1.6]}}, "O2": {"fastest_at_400_°C": "O2 → 2 O", "log10 of a ceiling on the calculated channels' forward rate per second at 200, 300 and 400 °C": {"ωB97M-V": [-48.3, -38.7, -32.0], "PBE0-D3(BJ)": [-49.1, -39.4, -32.5], "r²SCAN-D4": [-51.4, -41.2, -34.1], "ωB97M(2)": [-47.9, -38.4, -31.7], "CCSD(T)": [-45.8, -36.6, -30.2]}}, "H2": {"fastest_at_400_°C": "H2 → 2 H", "log10 of a ceiling on the calculated channels' forward rate per second at 200, 300 and 400 °C": {"ωB97M-V": [-39.8, -31.6, -25.8], "PBE0-D3(BJ)": [-38.0, -30.1, -24.5], "r²SCAN-D4": [-39.4, -31.3, -25.6], "ωB97M(2)": [-39.8, -31.6, -25.8], "CCSD(T)": [-40.2, -31.9, -26.1]}}}}, "simulated_growth": {"about": "Simulated every 25 °C. Growth is the metal's atoms a nm² in the last cycle, and counts from 0.15. It's unlimited, as in chemical vapour deposition, if it's over 30 or if a dose of the precursor by itself still deposits over a quarter as much after 200 to 1,900 s of it, on the shared steps, which lack any traps or routes that this cycle's add. That deposit may then still be changing, by tenfold or more. What one reactant deposits otherwise is named at about that share, and etching is a net loss of the metal. Such rates assume an endless supply of gas. Self-limited growth needn't be saturated, since the cycle may clear the residues that stop a reactant by itself. A window is where growth is self-limited, the metal's share of the deposit is within 9 at.% of the film's, the precursor doesn't go on depositing with its residues, and no foreign solid is named. One is named only if it's favoured at the end of every dose (in unlimited growth, of the precursor's), among the elements and the incomplete set of compounds, nearly all binary, that were calculated. The face also has to hold over one atom a nm² of each of its foreign elements, even if only in whole ligands, so a solid may be favoured within a window too. Of several, the one that gains most for each of its atoms is named, though another may be more stable. Where the cycles swing, and no solid passes that test in all of them, one that passes it in over half of them is named. Wherever growth passed those tests as self-limited, up to five cycles were also run with the precursor's dose 100 times as long, and likewise with that of any co-reactant with Al or Zn. The precursor's part of a deposit is its metal, and that co-reactant's is all the rest. Unless that part was then under 4.5 atoms a nm², or under 7.5 times the usual growth, whole runs followed with the dose 10 and 100 times as long, and one that swings gives its mean. A rise from one length to the next is steep if each usual dose's length adds over 0.15 atoms a nm², and over a quarter of the usual growth. Growth doesn't count as self-limited where that part passes 45 atoms a nm² (80 for the precursor on a metal, with a co-reactant of Si or B, or with one of Al or Zn where the precursor alone deposits under 0.15) with or after a steep rise, even if it then levels off. Where the hundredfold dose gave under 45, but over 13.5 and over 22.5 times the usual growth, a dose 1,000 times as long was run too, which counts only if its own rise is steep. All those runs start from the clean face, which a longer dose can poison sooner, so a rise can be missed. The amounts are given up to 400 °C, and not for the further runs. All four functionals put every checked deposition from a halide, a carbonyl or RuO4 too far uphill, by about half of its enthalpy's mean size, so a lack of growth, or etching, may be false even where they agree.", "doubt": "The precursor's carbon has no sink in the model's main runs, so any that stays shuts the face, and limits the growth by assumption. A lack of deposition by the precursor alone, or a window's upper end, is therefore no sign that it's stable. In the other limit, if its carbon can also become graphite with no barrier, which may be too easy, the precursor alone first goes on depositing at 250 °C in rev-vdW-DF2. Only bare C atoms and chains become graphite, so any other fragments can jam the face, and delay that by over 100 K. Growth counts as self-limited at 250 to 650 °C in RPBE, though it's unlimited at a lower temperature. Only thresholds tell the two apart, so it may still rise in step with the dose. At 250 °C in r²SCAN+rVV10 the cycles don't settle, but swing, and their mean is given. Such swings need the model's uniform layer, and may not be real. Near or below the simulated amounts of O*, DFT's layers rebuild the face or react, so their saturation is unsure, and a real face may go on reacting. Whether rev-vdW-DF2 has a window rests on which adsorbates are assumed to crowd each other.", "rev-vdW-DF2": {"outcomes": {"50 to 200 °C": "no growth of Mo, with solid MoO2 favoured", "225 to 325 °C": "self-limited growth, with solid MoO2 favoured", "350 to 650 °C": "self-limited growth"}, "°C": [100, 150, 200, 250, 300, 350, 400], "Mo in a cycle": [0, 0, 0, 2.6, 5.7, 4.4, 3.8], "Mo from the precursor alone, with no sink for its carbon": [0, 0, 0.027, 0, 0, 0, 0], "Mo from the precursor alone, if its residues can form solids, and its carbon graphite, with no barrier": [0, 0, 0.021, 0.62, 7.1, 100, 1000], "earlier_cycles_that_did_grow_where_the_last_doesn't,_if_ten_or_more": {"75 °C": 22}, "C left in broken ligands by its first dose": [0, 0.014, 0.25, 3.3, 14, 14, 13], "at_200_°C_where_the_cycles_give_no_growth": {"left_on_each_nm2": {"O*": 16, "MoO(Cp)*": 2.5, "H*": 0.67}, "most_limiting_step": "H* + O* → OH*, in the dose and purge of H2. Its barrier on the bare face is 1.76 eV. Made ten times faster both ways, it raises the growth a few cycles later from 0.0011 to 0.47, the most of 34 tried that pile up no residue. Over the last 20 of 200 more cycles the mean growth is 0.48 with that haste, and 0.0011 without."}}, "r²SCAN+rVV10": {"outcomes": {"50 to 225 °C": "no growth of Mo, with solid MoO2 favoured", "250 to 375 °C": "self-limited growth, with solid MoO2 favoured", "400 to 650 °C": "self-limited growth"}, "°C": [100, 150, 200, 250, 300, 350, 400], "Mo in a cycle": [0, 0, 0, 2.3, 4.3, 6.5, 4.9], "Mo from the precursor alone, with no sink for its carbon": [0, 0, 0.0055, 0.027, 0, 0, 0], "Mo from the precursor alone, if its residues can form solids, and its carbon graphite, with no barrier": [0, 0, 0.0053, 0.14, 2.5, 32, 400], "earlier_cycles_that_did_grow_where_the_last_doesn't,_if_ten_or_more": {"100 °C": 35}, "where_the_layer_swings_from_cycle_to_cycle_so_that_the_last_ones'_mean_is_given": "250 °C", "C left in broken ligands by its first dose": [0, 0, 0.047, 0.86, 11, 14, 13], "at_225_°C_where_the_cycles_give_no_growth": {"left_on_each_nm2": {"O*": 16, "H*": 5.8, "MoO(Cp)*": 2.4}, "most_limiting_step": "H* + O* → OH*, in the dose and purge of H2. Its barrier on the bare face is 1.86 eV. Made ten times faster both ways, it raises the growth a few cycles later from 0.034 to 1.2, the most of 27 tried that pile up no residue. Over the last 20 of 200 more cycles the mean growth is 1.2 with that haste, and 0.034 without."}}, "optB88-vdW": {"outcomes": {"50 to 200 °C": "no growth of Mo, with solid MoO2 favoured", "225 to 350 °C": "self-limited growth, with solid MoO2 favoured", "375 to 650 °C": "self-limited growth"}, "°C": [100, 150, 200, 250, 300, 350, 400], "Mo in a cycle": [0, 0, 0, 5.4, 5.5, 4.2, 3.6], "Mo from the precursor alone, with no sink for its carbon": [0, 0, 0.0061, 0, 0, 0, 0], "Mo from the precursor alone, if its residues can form solids, and its carbon graphite, with no barrier": [0, 0, 0.14, 3.4, 30, 79, 420], "C left in broken ligands by its first dose": [0, 0.023, 0.58, 13, 14, 14, 13], "at_200_°C_where_the_cycles_give_no_growth": {"left_on_each_nm2": {"O*": 16, "MoO(Cp)*": 2.5, "H*": 0.16}, "most_limiting_step": "Mo(Cp)* → Mo* + (Cp)*, in the dose and purge of H2. Its barrier on the bare face is 0.11 eV. Made ten times faster both ways, it raises the growth a few cycles later from 0.0005 to 0.0017, the most of 28 tried that pile up no residue. Over the last 20 of 200 more cycles the mean growth is 0.0017 with that haste, and 0.00049 without. It makes a bare adatom, which real growth may not need."}}, "RPBE": {"outcomes": {"50 to 175 °C": "no growth of Mo, with solid Mo4O11 favoured", "200 °C": "self-limited growth, with solid Mo4O11 favoured", "225 °C": "unlimited growth, with solid C favoured", "250 to 300 °C": "self-limited growth, with solid Mo4O11 favoured", "325 to 650 °C": "self-limited growth"}, "°C": [100, 150, 200, 250, 300, 350, 400], "Mo in a cycle": [0, 0, 12, 20, 6.3, 3.7, 3.1], "Mo from the precursor alone, with no sink for its carbon": [0, 0.011, 0.01, 0, 0, 0, 0], "the same if its residues can form solids": [0, 0.018, 0.018, 0.36, 1.2, 0, 0.0056], "Mo from the precursor alone, if its residues can form solids, and its carbon graphite, with no barrier": [0, 0.35, 10, 170, 1000, 7200, 26000], "earlier_cycles_that_did_grow_where_the_last_doesn't,_if_ten_or_more": {"175 °C": 13}, "C left in broken ligands by its first dose": [0, 0.94, 12, 14, 14, 14, 14], "at_175_°C_where_the_cycles_give_no_growth": {"left_on_each_nm2": {"O*": 14, "MoO(Cp)*": 2.4}, "most_limiting_step": "H* + O* → OH*, in the dose and purge of H2. Its barrier on the bare face is 1.74 eV. Made ten times faster both ways, it raises the growth a few cycles later from 3.2e-05 to 0.055, the most of 16 tried that pile up no residue. Over the last 20 of 200 more cycles the mean growth is 0.068 with that haste, and 3.2e-05 without."}}, "rev-vdW-DF2, if every adsorbate crowds every other": {"50 to 75 °C": "no growth of Mo, with solid MoO2 favoured", "100 to 275 °C": "no growth of Mo, with solid C favoured", "300 to 650 °C": "no growth of Mo, with solid MoO2 favoured"}}, "one_simulated_cycle": {"about": "Cycle 4 of rev-vdW-DF2's simulation at 375 °C, on each nm². Only the largest amounts are given.", "doses": [{"dose": "MoHCp(CO)3", "gases_given_off_less_taken_up": {"CO(g)": 12, "H2(g)": 8.6, "MoHCp(CO)3(g)": -4.0, "CpH(g)": 1.1, "CO2(g)": 0.017, "C2H2(g)": 0.0077}, "left_after_its_purge": {"O*": 14, "C2*": 6.5, "C*": 0.76, "CCHCHCC*": 0.2}}, {"dose": "O2", "gases_given_off_less_taken_up": {"O2(g)": -15, "CO2(g)": 14, "CO(g)": 0.32, "H2(g)": 0.2}, "left_after_its_purge": {"O*": 16}}, {"dose": "H2", "gases_given_off_less_taken_up": {"H2(g)": -1.2, "H2O(g)": 1.2}, "left_after_its_purge": {"O*": 14}}]}, "simulated_window_up_to_400_°C": {"rev-vdW-DF2": "350 to 400 °C", "r²SCAN+rVV10": "400 °C", "optB88-vdW": "375 to 400 °C", "RPBE": "325 to 400 °C", "agreement": "All have one, and share 400 °C.", "rev-vdW-DF2, if every adsorbate crowds every other": "none", "what the precursor's own deposition leaves of each window if its carbon can also become graphite with no barrier": {"rev-vdW-DF2": "none", "r²SCAN+rVV10": "none", "optB88-vdW": "none", "RPBE": "none"}, "caveat": "Within rev-vdW-DF2's window, a long dose of the precursor by itself favours solid C. It might go on decomposing on that solid, which the model can't show, so a real window may end far lower.", "solids_within_a_cycle": "At 375 °C rev-vdW-DF2 favours solid C after MoHCp(CO)3, by 1.28 eV an atom; and MoO2 after O2, by 1.53 eV an atom; and MoO2 after H2, by 0.14 eV an atom. The model keeps such atoms on top, for another dose to remove, so a real film may be less pure, or that solid.", "self-limited growth, without the window's other conditions": {"rev-vdW-DF2": "225 to 400 °C", "r²SCAN+rVV10": "250 to 400 °C", "optB88-vdW": "225 to 400 °C", "RPBE": "200 and 250 to 400 °C"}}}